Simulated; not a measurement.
{"material": "amorphous Ge₇Se₆₈S₂₅", "family": "selector and phase-change alloys", "design": {"base": "Se", "second": "Ge", "second_percent": 7, "third": "S", "third_percent": 25, "fourth": null, "fourth_percent": 0}, "nominal_atomic_percent": {"Ge": 7.0, "S": 25.0, "Se": 68.0}, "method": "One cell of this glass, which learned potentials quenched from the melt and DFT then relaxed. One cell's values scatter about the glass's. The melts were cooled under a load, which was chosen to bring six trial glasses near their measured densities. So fast a quench leaves more disorder than a real glass has, and the composition may really crystallise or unmix. VASP then calculated the cells in r²SCAN+rVV10 at one k-point, without spin. A cell counts as relaxed if no force is over 0.15 eV/Å. A learned potential proposes how the ions follow a strain or a field, and directions in which it slides are pinned. That can leave one cell's modulus a fifth too high. The moduli are Voigt's averages, an upper bound. Neighbours are counted within 0.4 Å of the sum of their covalent radii but not across four-membered rings, and their means are over the atoms. The mean bond length averages each kind of bond's median. The formation energy is from the elements' crystals and molecules, whose runs had their own cutoff and k-meshes, with no correction. The electrons' responses are plain r²SCAN's. The spectrum is of independent electrons on a finer mesh, with the empty bands raised by HSE06's shift. Tauc's line is fitted where α is 100,000 to 400,000 per cm. The index is at 1550 nm, from that spectrum alone. The index leaves out the defects' absorption, below the Tauc gap or under 0.25 eV in r²SCAN. A nearly gapless cell's index can be a fifth from the others'.", "check_against_measurements": {"summary": "Against measurements on chalcogenide films and glasses, this method's mean error, and its root-mean-square error in a change, were: density 3% low and 4% (32 cases, and 1 with no value); Young's modulus 14% low and 20% (32 cases); index 7% high and 11% (18 cases); dielectric constant κ 4% high and 24% (8 cases, and 2 with no value); Tauc gap 22% low and 29% (27 cases). Over amorphous materials of all sorts, they were 1% high and 2% for 50 bond lengths, and 1% high and 13% for 53 coordination numbers. Between like materials the Tauc gap did no better than predicting no change. There were too few cases to judge dielectric constant κ. No formation energy or thermal conductivity was compared.", "properties": {"density": {"bar": "met", "least_change_taken_as_resolved": "10%"}, "Young's modulus": {"bar": "missed, with an error in a change of 20%, against a bar of 13% and 44% for predicting no change", "least_change_taken_as_resolved": "22%"}, "refractive index": {"bar": "missed, with an error in a change of 11%, against a bar of 3.5% and 22% for predicting no change", "least_change_taken_as_resolved": "13%"}, "mean bond length": {"bar": "missed, with an error in a change of 2.7% among films, against a bar of 2% and 22% for predicting no change", "least_change_taken_as_resolved": "4%"}, "mean coordination number": {"bar": "missed, with an error in a change of 13% (15% among films), against a bar of 10% and 69% for predicting no change", "least_change_taken_as_resolved": "17%"}}, "failed": {"Tauc gap, between like materials": "an error in a change of 29%, against a bar of 9% and 24% for predicting no change"}}, "atoms_in_the_cell": {"Ge": 7, "S": 25, "Se": 68}, "density_g_per_cm3": 3.689, "youngs_modulus_gpa": 12.048, "mean_coordination": 2.14, "mean_bond_length_angstrom": 2.297, "formation_energy_ev_per_atom": 0.034, "bulk_modulus_gpa": 10.164, "shear_modulus_gpa": 4.625, "failures": [], "structure_from_the_learned_potential": {"cubic_cell_side_angstrom": 14.505, "positions_angstrom": {"Ge": [[10.369, 12.078, 13.745], [3.003, 1.534, 12.595], [8.867, 12.506, 10.725], [9.109, 9.598, 8.908], [7.941, 7.072, 10.8], [11.576, 8.701, 0.147], [0.162, 8.741, 13.314]], "S": [[0.973, 1.476, 3.659], [8.896, 6.235, 4.233], [6.095, 2.045, 0.825], [4.963, 0.567, 12.084], [3.699, 0.281, 7.268], [12.627, 2.728, 6.386], [1.907, 3.218, 0.89], [0.896, 11.86, 12.288], [9.099, 8.941, 11.058], [10.943, 3.924, 6.574], [2.02, 6.932, 1.188], [1.651, 0.671, 10.993], [13.564, 9.677, 0.503], [3.667, 10.434, 9.185], [5.236, 12.879, 0.869], [4.109, 1.641, 8.71], [10.812, 11.706, 11.592], [7.374, 12.605, 12.361], [0.007, 11.069, 3.87], [8.302, 7.923, 7.666], [8.501, 10.169, 5.267], [12.858, 2.573, 1.651], [0.239, 10.091, 11.504], [4.417, 6.308, 6.259], [3.761, 8.871, 3.318]], "Se": [[8.61, 13.686, 13.84], [1.867, 5.807, 10.426], [5.338, 13.862, 2.814], [6.039, 4.15, 1.202], [10.967, 10.762, 8.002], [3.091, 11.728, 12.484], [11.502, 5.883, 7.38], [11.106, 7.142, 1.862], [3.522, 3.859, 12.571], [10.212, 2.239, 13.26], [8.014, 0.625, 8.476], [12.202, 3.539, 12.79], [6.453, 6.845, 12.623], [9.121, 13.744, 5.4], [8.391, 4.131, 4.028], [12.207, 13.104, 0.285], [9.807, 14.457, 9.878], [1.66, 8.13, 2.982], [9.671, 3.311, 0.735], [6.669, 11.151, 1.033], [1.973, 1.103, 0.238], [4.166, 11.395, 5.958], [4.093, 12.228, 10.398], [11.99, 0.851, 7.412], [1.808, 4.834, 4.336], [6.374, 3.516, 10.303], [12.915, 2.419, 10.915], [5.313, 9.408, 0.349], [1.889, 14.051, 3.971], [5.118, 2.729, 5.207], [0.465, 12.682, 5.33], [12.349, 10.751, 3.887], [11.556, 7.834, 12.439], [12.597, 0.813, 2.933], [8.093, 4.951, 0.18], [1.402, 4.277, 13.538], [2.358, 11.138, 7.56], [9.424, 5.208, 10.58], [6.748, 9.104, 4.518], [2.385, 8.248, 13.954], [12.13, 8.733, 5.094], [7.112, 0.897, 2.475], [7.652, 11.467, 8.969], [1.694, 2.757, 5.404], [8.28, 2.868, 9.087], [6.404, 2.248, 12.285], [3.054, 7.979, 6.637], [5.56, 9.054, 12.535], [8.981, 11.955, 3.95], [11.517, 5.894, 9.753], [14.109, 0.503, 11.714], [13.615, 6.727, 12.704], [11.557, 13.713, 5.844], [5.438, 0.46, 5.872], [9.688, 10.114, 0.408], [12.688, 9.343, 7.297], [0.954, 6.933, 7.086], [10.819, 14.175, 1.928], [3.3, 3.621, 8.059], [1.317, 3.841, 9.323], [6.545, 7.426, 8.901], [7.13, 3.644, 5.965], [7.625, 7.559, 2.947], [4.07, 5.541, 4.201], [0.445, 7.341, 9.311], [3.52, 11.009, 3.755], [12.669, 4.191, 3.267], [13.255, 6.074, 2.098]]}}, "structure_relaxed_by_dft": {"cubic_cell_side_angstrom": 14.434, "positions_angstrom": {"Ge": [[10.425, 12.094, 13.876], [2.926, 1.401, 12.211], [8.8, 12.455, 10.869], [9.672, 9.852, 8.947], [8.616, 7.093, 10.519], [11.517, 8.595, 0.785], [14.26, 8.604, 13.13]], "S": [[2.108, 1.355, 3.262], [8.601, 6.264, 4.823], [5.13, 2.53, 1.123], [4.954, 0.469, 11.852], [4.005, 0.202, 7.674], [12.849, 2.278, 6.987], [1.563, 2.824, 0.616], [0.564, 11.705, 12.122], [9.952, 8.816, 10.924], [10.984, 3.221, 7.212], [2.014, 7.026, 0.88], [1.679, 0.614, 10.461], [13.517, 9.536, 0.581], [3.246, 10.168, 8.951], [4.958, 12.481, 0.628], [4.316, 1.916, 8.663], [10.82, 11.801, 11.693], [7.345, 12.479, 12.545], [14.398, 11.485, 3.4], [9.482, 8.274, 7.384], [8.732, 10.398, 4.994], [12.607, 3.073, 1.794], [14.133, 10.011, 11.357], [4.213, 6.31, 6.067], [3.826, 8.953, 3.123]], "Se": [[8.534, 13.569, 14.045], [1.731, 5.847, 10.285], [5.11, 13.728, 2.43], [6.218, 4.386, 1.368], [11.366, 11.38, 8.263], [2.76, 11.396, 12.241], [11.307, 5.355, 7.397], [10.981, 7.715, 2.942], [3.384, 3.751, 12.396], [10.333, 1.894, 13.296], [8.037, 0.795, 8.502], [12.431, 3.066, 12.855], [6.563, 6.868, 11.753], [8.677, 13.938, 5.543], [8.199, 4.149, 4.774], [12.395, 13.21, 0.074], [9.728, 14.374, 9.914], [1.73, 8.274, 2.637], [9.523, 3.151, 0.589], [6.477, 10.826, 1.008], [1.672, 0.779, 14.168], [4.027, 11.313, 5.891], [3.795, 11.924, 10.21], [12.141, 0.241, 7.365], [1.834, 4.979, 3.608], [6.491, 3.568, 10.56], [12.831, 2.3, 10.708], [5.387, 9.068, 14.423], [2.263, 14.116, 4.678], [4.928, 2.573, 5.137], [0.204, 13.076, 5.022], [12.344, 11.013, 3.859], [11.082, 6.914, 13.606], [13.27, 1.147, 2.588], [7.829, 4.596, 14.083], [1.246, 4.13, 13.32], [2.079, 11.067, 7.328], [9.934, 5.142, 10.909], [6.84, 9.251, 4.897], [2.152, 8.301, 13.491], [12.422, 9.192, 5.403], [6.607, 1.014, 1.965], [7.708, 11.172, 9.192], [1.21, 2.964, 4.574], [8.425, 2.967, 9.364], [6.346, 2.111, 12.407], [2.716, 7.884, 6.242], [5.832, 9.079, 12.073], [8.519, 12.322, 3.864], [11.855, 5.771, 9.678], [14.027, 0.264, 11.045], [13.222, 6.509, 12.701], [11.117, 13.974, 5.386], [5.344, 0.382, 5.811], [9.732, 10.182, 0.723], [13.119, 10.035, 7.485], [0.749, 6.681, 6.805], [11.573, 14.013, 2.182], [2.875, 3.436, 7.769], [1.159, 3.795, 9.303], [7.728, 7.288, 8.308], [6.569, 3.682, 6.425], [7.334, 7.512, 3.41], [4.103, 5.549, 3.973], [0.312, 7.284, 9.0], [3.486, 11.074, 3.648], [11.608, 4.075, 3.541], [12.625, 6.163, 3.615]]}}, "run_times": ["melt and quench on a learned NEP in LAMMPS, and an anneal on PET-MAD-S 1.6, 6 runs (100 atoms): 904 to 1,381 s each on 4 vCPUs (AMD EPYC, Intel Xeon).", "r²SCAN+rVV10 relaxation in VASP, 6 runs (100 atoms): 387 to 2,730 s each on 16 vCPUs (AMD EPYC, Intel Xeon).", "r²SCAN response to a field in VASP, 3 runs (100 atoms): 1,099 to 2,760 s each on 16 vCPUs (AMD EPYC, Intel Xeon).", "r²SCAN+rVV10 force constants in VASP, 3 runs (100 atoms): 527 to 793 s each on 16 vCPUs (AMD EPYC).", "r²SCAN+rVV10 elastic constants in VASP, 6 runs (100 atoms): 932 to 1,839 s each on 16 vCPUs (AMD EPYC, Intel Xeon).", "HSE06 levels in VASP, 4 runs (100 atoms): 180 to 1,503 s each on 16 vCPUs (AMD EPYC, Intel Xeon).", "r²SCAN optical spectrum in VASP, 4 runs (100 atoms): 593 to 1,071 s each on 16 vCPUs (AMD EPYC).", "r²SCAN response to a field in VASP, with no result: 156 s on 16 vCPUs (AMD EPYC)."]}